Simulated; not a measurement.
{"step": "AlH(CH3)2* → AlH(CH3)* + CH3*", "covered_by": "iPr-amd*, 2 in the cell, or 1.1 a nm²", "abbreviations": {"iPr-amd": "N,N'-diisopropylacetamidinate, C8H17N2"}, "face": "θ-CuAl₂(001)", "about": "Part of a network of reactions for the thermal atomic layer deposition of CuAl2 on itself. The slab was cut from the crystal at rev-vdW-DF2's lattice (a = 6.044, c = 4.870 Å), and is 7.1 Å thick, with its lowest 55% of atoms held and Al outermost. In rev-vdW-DF2 it had the lowest surface energy of 29 endings of 9 low-index faces that aren't polar, each in its smallest cell, at chemical potentials midway between those of the film's equilibria with its two neighbouring solids. In rev-vdW-DF2's tests of this slab with Cl, CO and an adatom, a finer k-mesh than the energies' moved an energy of adsorption by up to 0.07 eV (5.8%), a wider cell (where the site was the same) by 0.02 eV (1.8%), and more held layers by 0.10 eV (8.0%), where the percentages are of those energies' mean size. The film is taken to be this form of the crystal, though it may grow in another, or be amorphous.", "method": "Plane-wave PAW DFT in our DFT code. rev-vdW-DF2 made the structures and vibrations, from starts that learned potentials proposed, and r²SCAN+rVV10, optB88-vdW and RPBE are single points on those structures. optB88-vdW is close kin to rev-vdW-DF2, so their agreement shows little. RPBE has no dispersion, so it binds large fragments too weakly, to the slab and to each other. A star marks what is adsorbed. Energies are electronic, with no zero-point energy unless they say so. PET-MAD ran with D3 dispersion. The slab is Al80Cu30, with its lowest 60 atoms held, in a cell of 1.83 nm² by 25 Å, with a dipole correction. Its k-mesh is 2×2 shifted for structures and 3×3 for energies, which are extrapolated from a Gaussian smearing of 0.2 eV. Each energy had a search for lower electronic states. rev-vdW-DF2's also tested for a magnet, and the other methods have spin only where it found one. In a bond or a structure the slab's atoms are marked (s) and the layer's (l), and z is from the slab's highest atom under the layer alone. Atoms count as bonded within 1.22 times the sum of their covalent radii plus 0.1 Å, and hollows of different stacking aren't told apart. Wavenumbers are with the slab held still, so by the reduced mass the stretch of a bond to one of its atoms is too low, by up to about half where that atom is much the lighter. The layer is held still too, so the stretch of a heavy atom's bond to one of its light atoms can be several times too low. The layer's copies are spectators, and whatever the equation names is added to them. Every structure has that same count, which stay whole on the slab but are arranged anew, and its energy is taken against the layer alone, as its own search arranged it, which needn't be the lowest way. What is added can squeeze the spectators into the rest of a small cell, which can cost more than on a wide face at this coverage. Only a metal atom that is added, bare or in a complex, may bond to spectators, and not if one of its ligands is their like. Any other bond to one counts as another species, and so as another step. Whether such a layer would form, or last at a process's temperature, isn't tested here. Each reactant and product is at its lowest found, in a cell of its own with the whole layer. But AlH(CH3)2* was sought by landing the free molecule, so a lower form may lie behind a barrier. A path may pass through such a form, and the values still count from the given one.", "the_layer_alone_in_rev-vdW-DF2": {"copies_by_their_bonds": {"N to 1 Al (×2)": 2}}, "search": "The learned potential PET-MAD began 18 scans and 40 guesses with the bonds half made, tried tops in 64 further arrangements of the spectators, and refined the lowest. DFT tried 3 of its lowest paths, and a lower one may exist. Moves between sites, of the spectators too, are taken to be faster than the step.", "known_errors": ["Against 15 barriers of small molecules on Ru, Rh, Ir and NiAl, derived from measurements (three are those of functionals that match molecular beams, one of them RPBE), the mean absolute error was 0.41 eV (46% of the mean size) in rev-vdW-DF2, 0.50 (55%) in r²SCAN+rVV10, 0.35 (39%) in optB88-vdW and 0.16 (18%) in RPBE. On average rev-vdW-DF2 put the 7 from the gas 0.56 eV (77%) too low, the 5 splittings on the surface 0.29 eV (31%) too low and the 3 recombinations 0.28 eV (22%) too high. In rev-vdW-DF2, 29 differences between them of over 0.2 eV (0.87 on average) were 58% off, and 86% had the right sign. So rev-vdW-DF2 missed our pass mark (0.2 eV and 25%, with differences under 50% off and 85% right in sign). RPBE met it. Trends between faces are barely tested. No measured case had a halogen, a precursor or a large ligand, or was on Mo or a silicide.", "In all 26 whole reactions that were checked against tabulated enthalpies (of metal halides, carbonyls and RuO₄), all four methods put the way from the gaseous precursor to the film too far uphill, by a mean 1.6 to 1.9 eV a molecule (47% to 57% of the mean size). Their spread doesn't show this error, and how it's shared among the steps is unknown.", "That check is of clean faces. Among spectators only two values were checked, water's binding among O on Ru and CO's barrier to burning among O on Rh (with 0.44 of a layer, against the measured 0.5), and the mean absolute error was 0.18 eV (20% of the mean size) in rev-vdW-DF2, 0.33 (37%) in r²SCAN+rVV10, 0.18 (21%) in optB88-vdW and 0.27 (30%) in RPBE. These are too few for a pass.", "A lower arrangement may exist. A fragment that is no step's reactant has seldom had such a start.", "Of 161 random states and tops on covered faces, a search twice as long from another seed found one lower by over 0.1 eV for 29 (18%), by 1.12 eV at most, and only a higher one for 25. It found one for 1 of the 2 that had none.", "In 14 random cases with no spin in the narrower cells, VASP's r²SCAN+rVV10 gave the saddles' heights over their two ends within 0.008 eV of this program's on average (1.0% of their mean size), and 0.04 eV at worst."], "outcome": "The top is a saddle that was converged on DFT's forces, with a negative curvature along its mode. DFT relaxations from its two sides gave the structures before and after it. Those could stop at 0.05 eV/Å, so either may be a shelf and no true minimum.", "top_above_the_reactants_eV": {"covered": {"rev-vdW-DF2": 0.2, "r²SCAN+rVV10": 0.17, "optB88-vdW": 0.27, "RPBE": 0.21, "range": "0.10 eV, 47% of their mean size (0.10 eV without RPBE)"}, "clean": {"rev-vdW-DF2": 0.17, "r²SCAN+rVV10": 0.1, "optB88-vdW": 0.22, "RPBE": 0.28}}, "top_above_the_free_molecule_eV": {"covered": {"rev-vdW-DF2": -1.35, "r²SCAN+rVV10": -1.57, "optB88-vdW": -1.38, "RPBE": -0.34, "range": "1.23 eV, 106% of their mean size (0.22 eV without RPBE)", "signs": "agree"}, "clean": {"rev-vdW-DF2": -1.36, "r²SCAN+rVV10": -1.61, "optB88-vdW": -1.34, "RPBE": -0.69}}, "top_above_the_products_eV": {"covered": {"rev-vdW-DF2": 0.26, "r²SCAN+rVV10": 0.15, "optB88-vdW": 0.29, "RPBE": 0.54, "range": "0.39 eV, 126% of their mean size (0.14 eV without RPBE)"}, "clean": {"rev-vdW-DF2": 0.24, "r²SCAN+rVV10": 0.07, "optB88-vdW": 0.37, "RPBE": 0.47}}, "reaction_energy_eV": {"covered": {"rev-vdW-DF2": -0.06, "r²SCAN+rVV10": 0.02, "optB88-vdW": -0.02, "RPBE": -0.33, "range": "0.35 eV, 326% of their mean size (0.08 eV without RPBE)", "signs": "too near zero to tell"}, "clean": {"rev-vdW-DF2": -0.07, "r²SCAN+rVV10": 0.03, "optB88-vdW": -0.15, "RPBE": -0.19}}, "rise_of_the_top_from_the_clean_face_eV": {"rev-vdW-DF2": 0.01, "r²SCAN+rVV10": 0.04, "optB88-vdW": -0.03, "RPBE": 0.36, "range": "0.39 eV, 355% of their mean size (0.07 eV without RPBE)", "signs": "too near zero to tell"}, "entrance": "PET-MAD pressed the molecule through the layer onto the slab and lifted it off in several ways, and DFT relaxed only the highest point of the lowest one or two, with the height of its centre held and springs that keep its bonds from stretching far, which can raise it. A point whose layer then moved by over 0.8 Å is passed over, so the easiest way in may be lower. It lay 6.2 Å from the slab, and at -0.19 eV against the free molecule in rev-vdW-DF2. So no clear barrier over the gas was seen, but the potential may hide one further in. The layer moved by up to 0.3 Å in that relaxation, so a point further in may lie higher.", "rates": {"about": "By transition-state theory, at kT/h over the highest in free energy of the top and the two sides, with no tunnelling, diffusion or count of equivalent paths. Where two fragments meet, a constant is per site, and is to be multiplied by both coverages. The adsorbate's atoms vibrate harmonically on a rigid slab, with imaginary modes and those under 50 cm⁻¹ raised to that, which understates the entropy of what is loosely bound. They leave out the layer's own vibrations and the entropy of its arrangements.", "°C": [200, 300, 400], "forward": {"rev-vdW-DF2_zero_point_change_to_the_top_eV": 0.0, "rev-vdW-DF2_prefactor_over_the_top_at_300_°C_per_s": "1.7e+11", "log10_rate_constant_per_s": {"rev-vdW-DF2": [9.2, 9.5, 9.7], "r²SCAN+rVV10": [9.4, 9.7, 9.9], "optB88-vdW": [8.4, 8.8, 9.2], "RPBE": [9.0, 9.4, 9.7], "range": [1.0, 0.9, 0.7], "range_without_RPBE": [1.0, 0.9, 0.7]}}, "backward": {"rev-vdW-DF2_zero_point_change_to_the_top_eV": 0.03, "rev-vdW-DF2_prefactor_over_the_top_at_300_°C_per_s": "8.7e+10", "log10_rate_constant_per_s": {"rev-vdW-DF2": [7.9, 8.4, 8.7], "r²SCAN+rVV10": [9.0, 9.3, 9.5], "optB88-vdW": [7.5, 8.1, 8.5], "RPBE": [4.9, 5.9, 6.6], "range": [4.1, 3.4, 2.9], "range_without_RPBE": [1.5, 1.2, 1.0]}}, "from_the_gas": {"about": "Of an ideal gas that is trapped at every collision, and then either leaves or takes this step, on 15 sites a nm². It assumes a free way to where the path begins, which may be a ready hole in the layer, so the real chance may be orders of magnitude lower.", "collisions_per_site_and_s_at_10_Pa": [11000.0, 9600.0, 8900.0], "log10_chance_per_collision_if_the_way_in_is_free": {"rev-vdW-DF2": [0.0, 0.0, 0.0], "r²SCAN+rVV10": [0.0, 0.0, 0.0], "optB88-vdW": [0.0, 0.0, 0.0], "RPBE": [-3.3, -3.8, -4.1], "range": [3.3, 3.8, 4.1], "range_without_RPBE": [0.0, 0.0, 0.0]}}}, "in_rev-vdW-DF2": {"apart": {"AlH(CH3)2*": "Al to 3 Al; H to 1 Al", "AlH(CH3)*": "Al to 4 Al and 1 Cu; H to 1 Al", "CH3*": "C to 1 Al"}, "along_the_path": {"before": {"eV_against_the_top_on_the_structures_mesh": -0.07, "parting_Al1–C6_Å": 2.13, "bonded": "Al to 4 Al and 1 Cu; C to 1 Al; H to 1 Al"}, "top": {"eV_against_the_top_on_the_structures_mesh": 0.0, "parting_Al1–C6_Å": 2.62, "bonded": "Al to 4 Al and 1 Cu; C to 1 Al; H to 1 Al"}, "after": {"eV_against_the_top_on_the_structures_mesh": -0.05, "parting_Al1–C6_Å": 3.21, "bonded": "Al to 4 Al and 1 Cu; C to 1 Al; H to 1 Al"}}, "at_the_top": {"bonds_to_the_slab_Å": {"Al1–Cu(s)": [2.45], "Al1–Al(s)": [2.71, 2.78, 2.81, 2.97], "C6–Al(s)": [2.07], "H10–Al(s)": [1.79]}, "own_bonds_Å": {"Al1–C2": 1.98, "Al1–H10": 1.75}, "bader_charge_e": -0.55, "bader_charges_e": {"Al1": 1.79, "C2": -0.69, "C6": -0.77}, "work_function_eV": {"the_layer_alone": 2.96, "with_it": 3.04}, "wavenumbers_cm-1": "95i 109 120 145 173 182 201 228 238 404 552 604 608 626 635 664 1145 1156 1163 1245 1382 1387 1396 1407 2902 2923 2975 2997 3016 3024", "to_the_nearest_spectators_Å": ["H5–H(l) 2.26", "H7–H(l) 2.26"], "structure_Å": "Al1 0.00 0.00 1.17; C2 0.85 0.59 2.86; H3 0.35 0.16 3.74; H4 0.80 1.69 2.94; H5 1.92 0.31 2.88; C6 -2.14 1.26 2.01; H7 -2.04 0.31 2.56; H8 -1.58 2.04 2.55; H9 -3.21 1.51 2.08; H10 -0.95 -1.46 1.38; Cu(s) -0.11 0.22 -1.26; Al(s) -2.02 1.54 -0.04; Al(s) 1.44 2.07 -0.40; Al(s) -1.58 -1.66 -0.28; Al(s) 1.70 -1.46 -0.47; H(l) 3.74 -0.79 3.65; H(l) -2.48 -1.84 3.12"}}, "notes": ["Some of the clean face's values are from a cell of another width."], "run_times": ["a search for a fragment's layers with the learned potential PET-MAD (245 atoms): 4,345 s on 16 vCPUs (AMD EPYC).", "anneals by molecular dynamics, and relaxations with a learned potential, and not DFT (164 atoms): 120 s on one shared H100.", "relaxations with a learned potential, and not DFT (164 atoms): 2 s on one shared H100.", "rev-vdW-DF2 relaxation of a slab in our DFT code, 4 runs (164 atoms): 231 to 304 s each on 16 vCPUs (AMD EPYC).", "rev-vdW-DF2 single point on a slab in our DFT code, with a search for lower electronic states, 4 runs (164 to 174 atoms): 42 to 429 s each on 16 vCPUs (AMD EPYC, Intel Xeon).", "a search for a fragment's poses with the learned potential PET-MAD (120 atoms): 1,030 s on 16 vCPUs (AMD EPYC).", "a search for a step's saddles with the learned potential PET-MAD, 2 runs (120 to 174 atoms): 867 to 1,221 s each on 16 vCPUs (AMD EPYC, Intel Xeon).", "a search for a fragment's poses among spectators with the learned potential PET-MAD (174 atoms): 4,090 s on 16 vCPUs (Intel Xeon).", "rev-vdW-DF2 search for a saddle and its ends in our DFT code, with the learned potential PET-MAD choosing the steps (174 atoms): 1,204 s on 16 vCPUs (Intel Xeon).", "r²SCAN+rVV10 single point on a slab in our DFT code, with a search for lower electronic states, 2 runs (164 to 174 atoms): 453 to 593 s each on 16 vCPUs (Intel Xeon).", "optB88-vdW single point on a slab in our DFT code, with a search for lower electronic states, 2 runs (164 to 174 atoms): 101 to 188 s each on 16 vCPUs (Intel Xeon).", "RPBE single point on a slab in our DFT code, with a search for lower electronic states, 2 runs (164 to 174 atoms): 65 to 72 s each on 16 vCPUs (AMD EPYC, Intel Xeon).", "rev-vdW-DF2 force constants of an adsorbate by finite differences in our DFT code, 2 runs (174 atoms): 742 to 1,490 s each on 16 vCPUs (AMD EPYC, Intel Xeon)."]}